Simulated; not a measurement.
{"formula": "BaSi2P2", "space_group": "P4_2mc", "property": "self-trapping of a carrier as a small polaron", "of": {"carrier": "electron"}, "method": {"name": "r²SCAN supercell at one k-point, searched from several distortions in PBEsol, with the carrier's self-interaction avoided by taking its energy from an orbital of the distorted, neutral cell and its forces from a run with a twentieth of it", "program": "VASP 6.6.1, with our DFT code for the permittivities", "known_error": "In 34 cases in oxides and halides, of which only three were free holes, it agreed with measurement on whether a carrier traps itself."}, "notes": ["Only a few of the crystal's bonds and sites were distorted, so a trap elsewhere isn't ruled out."], "structure": {"cell": {"a": 7.509, "c": 8.347}, "sites": [["Ba", "2a", 0, 0, 0], ["Ba", "2c", 0, 0.5, 0.0302], ["Si", "4e", 0.1671, 0.5, 0.6136], ["Si", "4e", 0.3347, 0.5, 0.3704], ["P", "8f", 0.2382, 0.257, 0.7578]], "relaxed_in": "r²SCAN", "starting_structure": "a guess, made by putting other elements into another crystal's structure, and relaxing or resizing it with learned potentials"}, "values": {"trapping_energy_eV": 0.0}, "ground_state": {"method": "r²SCAN", "program": "our DFT code", "energy_above_hull_meV_per_atom": 0, "magnetic_order": "none"}, "notes_on_the_results": {"notes": ["The supercell has 60 atoms, and its images lie 10.6 Å apart. In that cell, at one mean-value k-point, away from Γ, VASP relaxed five starting distortions with PBEsol, in which none bound the electron, and then the likeliest of them with r²SCAN. In r²SCAN, at that k-point, the undistorted cell's lowest empty orbital is 63% on Ba, 25% on Si and 11% on P, counting only what lies within spheres about the atoms, which would miss much of it if it is s-like.", "No self-trapped electron was found. From the likeliest starting structure it spread too far to count as localised in both functionals, even when the forces that it exerts on the atoms were artificially increased. So the trapping energy is given as 0. A large polaron, wider than the cell, isn't ruled out.", "A starting distortion around a single atom was calculated for Ba and Si, and for no other element. A lower state may have been missed, since the starting structures covered one of the two sites of Si.", "The remaining notes are on the crystal's structure and ground state.", "At its size, the gap in r²SCAN is typically 20 to 40% too narrow, by our tests, and can be under half the real one."]}, "run_times": {"this_property": ["Our DFT code, r²SCAN single point (20 atoms, 3×3×3 k-mesh): 17 s on 4 vCPUs (Intel Xeon).", "Our DFT code, r²SCAN DFPT Γ-point phonons, permittivity and Born charges with their ground state (20 atoms, 48 k-points, further k-points of its own for the field's response): 1.7 min on 16 vCPUs (AMD EPYC)."]}}